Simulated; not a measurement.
{"formula": "Hf2Ti", "space_group": "Pnma", "property": "relaxed structure and formation energy", "method": {"name": "r²SCAN", "program": "dft", "known_error": "On alloys and other crystals with few anions or none in our tests, it missed measured formation enthalpies by 0.05 eV per atom and volumes by 1.5% on average. Its competing phases and elements may have used any of our builds. Put on one zero, their energies agreed within 0.13 meV per atom in nine of ten, but about one magnetic run in fifty ended in another state."}, "notes": ["A learned potential took the relaxation's first steps, and DFT finished it. No distortion of lower symmetry was looked for, except any that an order of spins or orbitals brings, so the crystal may be unstable against one.", "The values with spin–orbit coupling rest on a further run, with no atom moved. All the others leave it out.", "The hull is built from a list of measured and predicted phases of these elements, in the same method. Most of those were relaxed by a learned potential and then loosely by DFT, which in a few left the potential's cell as it was.", "In our tests the cohesive energies of 22 transition metals missed by 0.4 eV per atom on average, and a compound carries its elements' errors in proportion.", "The states at the Fermi level are averaged over about 0.1 eV.", "A label such as Hf1 counts that element's sites, in the structure's order.", "The formation energy is relative to hcp Hf and ω-Ti (lower in r²SCAN than its usual form).", "Our list of phases has no other structure of this formula, so none was compared."], "values": {"formation_energy_eV_per_atom": 0.024, "energy_above_hull_meV_per_atom": 33, "cohesive_energy_eV_per_atom": 5.78, "band_gap_eV": 0.0, "states_at_fermi_level_per_eV_per_atom": 0.86, "unenhanced_sommerfeld_coefficient_mJ_per_K2_per_mol_of_atoms": 2.03, "density_g_per_cm3": 10.81, "volume_Å3_per_atom": 20.73, "magnetic_order": "none", "formation_energy_with_spin_orbit_eV_per_atom": 0.019, "band_gap_with_spin_orbit_eV": 0.0, "states_at_fermi_level_with_spin_orbit_per_eV_per_atom": 0.83, "dimensions_of_bonding": 3, "is_polar": false, "nearest_neighbours_Å": {"Hf–Ti": 2.85}, "neighbours": {"Hf1": "5 Ti (1 at 2.95, 2 at 3.09 and 2 at 3.17 Å) and 8 Hf at 3.06 to 3.24 Å", "Hf2": "4 Ti (1 at 2.85, 1 at 2.96 and 2 at 3.00 Å) and 8 Hf at 3.06 to 3.24 Å [anticuboctahedron]", "Ti": "9 Hf at 2.85 to 3.17 Å and 2 Ti at 3.06 Å"}, "lowest_mixture_of_other_formulas": [{"formula": "HfTi2", "space_group": "P6/mmm", "share_of_atoms": 0.5, "formation_energy_eV_per_atom": -0.017, "structure_is_from": "OQMD"}, {"formula": "Hf", "share_of_atoms": 0.5}], "energy_above_that_mixture_meV_per_atom": 33}, "structure": {"cell": {"a": 8.419, "b": 3.055, "c": 9.67}, "sites": [["Hf", "4c", 0.0672, 0.25, 0.1345], ["Hf", "4c", 0.1028, 0.25, 0.6103], ["Ti", "4c", 0.2517, 0.25, 0.875]], "relaxed_in": "r²SCAN", "before_relaxation": {"source": "a calculated one from the Open Quantum Materials Database", "space_group": "Pnma", "cell": {"a": 8.172, "b": 3.088, "c": 9.661}, "sites": [["Hf", "4c", 0.0629, 0.25, 0.1345], ["Hf", "4c", 0.1032, 0.25, 0.6111], ["Ti", "4c", 0.2533, 0.25, 0.8769]]}}, "notes_on_the_results": {"notes": ["The relaxed crystal is itself among the listed phases, one from OQMD.", "No lower state came from starting with parallel or opposed spins."]}, "run_times": {"relaxation_and_ground_state": ["The learned potential PET-MAD, first guess at the structure, which DFT may not use (12 atoms): 11 s on 4 vCPUs (AMD EPYC).", "r²SCAN single point, 12 runs (12 atoms): from 27 s (144 k-points, light settings) to 1.8 min (144 k-points, spin-polarised, light settings) on 4 vCPUs (Intel Xeon), summing to 15 min.", "r²SCAN single point, 5 runs: from 18 s (12 atoms, 144 k-points, spin-polarised, light settings) to 87 s (24 atoms, 72 k-points, spin-polarised, light settings) on 16 vCPUs (Intel Xeon), summing to 3.3 min.", "r²SCAN relaxation (12 atoms, 162 k-points, 6 steps): 28 s on 16 vCPUs (Intel Xeon).", "r²SCAN single point with band energies (12 atoms, 180 k-points, bands at 183 k-points): 35 s on 16 vCPUs (Intel Xeon).", "r²SCAN single point with density of states (12 atoms, 108 k-points, 864-point k-mesh for the density of states): 17 s on 16 vCPUs (Intel Xeon).", "r²SCAN+SOC single point with density of states (12 atoms, 108 k-points, 864-point k-mesh for the density of states): 39 s on 16 vCPUs (AMD EPYC).", "Together these used 2.4 vCPU-hours."]}}